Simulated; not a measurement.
{"formula": "Cs3TlNp2Se6", "space_group": "C2/m", "property": "refractive index and optical absorption", "method": {"name": "r²SCAN+rVV10 by independent particles, moved to HSE06's gap, without excitons, local fields, phonons or spin–orbit coupling", "program": "dft", "known_error": "We have no test on magnets, and in our tests on 54 other crystals with direct gaps over 1.2 eV, it missed the refractive index measured below the gap by 3% on average."}, "notes": ["In a magnet one shift for all transitions is crude, and those within an ion's own shell, which colour many such crystals, are missing. With Tl and Np, spin–orbit coupling could lower the edge by anything from almost nothing to about 1.2 eV, and no value from this spectrum is corrected for that. If p, d or f levels of Tl and Np form a band edge, spin–orbit coupling mixes them, which can brighten a weak or forbidden transition, though not one that parity forbids, and can shrink the spread between polarisations. r²SCAN+rVV10 misplaces the f levels of Np, so the transitions from or to them are unreliable.", "Spin–orbit coupling, which is left out, splits a partly filled f shell, and may change the gap and this spectrum markedly.", "The onsets share the error of HSE06's gap. We have no test on such magnets, and in our tests on four magnetic dioxides of actinides HSE06 missed the measured gap by 0.3 eV on average.", "Coordinates of k are in the reciprocal axes of the conventional cell.", "The remaining notes are on the crystal's structure and ground state.", "A partly filled 5f shell has several states in r²SCAN, and a calculation can end in one that is up to 0.1 eV per atom above the lowest, with another gap and another ranking of the magnetic orders.", "The ground state's moments on neptunium are the spins alone, without the orbital moments that spin–orbit coupling brings. The real moments on neptunium, and their order, may be quite different, or they may vanish.", "r²SCAN puts the filled 5f levels of neptunium too high and the empty ones too low, so the real gap may be much wider than r²SCAN's.", "With spin–orbit coupling a gap in r²SCAN+rVV10 is usually too narrow, so it needn't be nearer the real one than the gap without.", "r²SCAN+rVV10 can choose the wrong magnetic order, or give one to a crystal that really has none."], "caution": "Some of these results are doubtful; see the notes after them.", "structure": {"cell": {"a": 20.53, "b": 4.318, "c": 9.759, "beta": 107.69}, "sites": [["Cs", "2a", 0, 0, 0], ["Cs", "4i", 0.3509, 0, 0.6645], ["Tl", "2c", 0, 0, 0.5], ["Np", "4i", 0.3286, 0, 0.1653], ["Se", "4i", 0.1734, 0, 0.6439], ["Se", "4i", 0.1809, 0, 0.0446], ["Se", "4i", 0.4654, 0, 0.2457]], "relaxed_in": "r²SCAN+rVV10", "starting_structure": "a calculated one from the Alexandria database"}, "values": {"refractive_index_at_long_wavelengths": 2.47, "electronic_permittivity": 6.11, "refractive_index_at_589_nm": 2.51, "refractive_index_at_589_nm_by_polarisation": {"at 33° from c": 2.42, "along b": 2.46, "at 51° from a": 2.64}, "birefringence_at_long_wavelengths": 0.36, "birefringence_at_589_nm": 0.221, "abbe_number": null, "onset_of_direct_absorption_at_1_per_μm_eV": 1.49, "onset_above_band_gap_eV": 0.21, "onset_of_direct_absorption_at_10_per_μm_eV": 2.77, "direct_absorption_at_589_nm_per_μm": 6.4, "efficiency_of_an_ideal_solar_cell_0.5_μm_thick_by_direct_absorption_percent": 26.2}, "ground_state": {"method": "r²SCAN+rVV10", "program": "dft", "energy_above_hull_meV_per_atom": 15, "magnetic_order": "antiferromagnetic", "kind_of_order_is_decided_in_this_method": false}, "notes_on_the_results": {"notes": ["Every transition is moved up by 0.69 eV, which makes the least direct gap 1.48 eV, as in HSE06. The band gap in HSE06 is 1.28 eV, and without phonons nothing is absorbed between the two.", "The transition across r²SCAN+rVV10's least direct gap, at the zone-boundary point k = (1, 0, −0.5), is weak: its Kane energy 2|p|²/m is 0.07 eV, as a mean over polarisations. No transition at that point up to 3.0 eV higher has a mean Kane energy of 1 eV.", "Some polarisation reaches 1 per μm at 1.48 eV, and at 1.66 eV all of them do, a spread of 0.18 eV. The first polarisation lies at 52° from c and the last at 30° from c, 82° apart.", "Up to 8 eV, the mean ε₂, smoothed by 0.1 eV, has peaks of 2.0 at 1.7 eV and 7.3 at 4.9 eV.", "Light of 589 nm lies above the direct gap, so the index there is the real part of a complex one, which we haven't tested and which can change fast with the wavelength. The mean index rises by 0.1591 from 656 to 486 nm, for an Abbe number of 9.5, which doesn't count, since the crystal absorbs at or near those wavelengths.", "The mean indices, the absorption, its onsets and the efficiency are from n and k averaged over the three principal polarisations, whose permittivities are the eigenvalues of the complex tensor. The electronic permittivity is the mean of those eigenvalues in the static limit, and so needn't be the mean index squared. At 589 nm the three polarisations have indices of 2.42, 2.46 and 2.64, and coefficients 4πk/λ of 2.5, 8.0 and 8.6 per μm. The onsets that are given for single polarisations are for linear ones, which needn't be these. Where the polarisations differ much, a real film or powder can be far from their mean, depending on its grains' size and orientation.", "Sunlight (AM1.5G) offers 36.5 mA/cm² above the band gap of 1.28 eV, of which a film 500 nm thick on a mirror, with no reflection at its front, absorbs 29.2 by direct transitions. With only the radiative loss of a perfect absorber with that gap, a film's efficiency would be 26.2%."]}, "run_times": {"this_property": ["HSE06 single point with band energies (12 atoms, 30 k-points, bands at 10 k-points, spin-polarised): 25 min on 16 vCPUs (Intel Xeon).", "HSE06 single point with band energies (12 atoms, 30 k-points, bands at 10 k-points, spin-polarised): 22 min on 32 vCPUs (Intel Xeon).", "PBEsol+U single point, 2 runs (12 atoms, 10 k-points, spin-polarised): 83 s to 2.2 min each on 4 vCPUs (Intel Xeon).", "PBEsol+U search for the lowest filling of the orbitals (12 atoms, 10 k-points, spin-polarised, light settings): 3.0 min on 4 vCPUs (Intel Xeon).", "r²SCAN+rVV10 single point with independent-particle optics, 2 runs (12 atoms, 120 k-points, spin-polarised): 6.8 min (1 k-point for the optics, 45 empty bands) and 24 min (95 empty bands, k·p interpolation between the k-points) on 16 vCPUs (Intel Xeon).", "Together these used 27 vCPU-hours."]}}